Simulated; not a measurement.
{"formula": "Mo4Cr", "space_group": "I4/m", "property": "Bader charges", "method": {"name": "r²SCAN, with Bader's analysis of the density", "program": "our DFT code", "known_error": "In our tests on over 100 crystals, our DFT code's and VASP's mean charges of an element differed by 0.01 e in the median, and by about 0.3 e at most, in perchlorates, where our DFT code's match a calculation with all the electrons."}, "notes": ["A Bader charge is not an oxidation state: in a salt it's usually smaller, and in an alloy it also counts how the atoms share the space.", "Our own script averages the atoms' charges, and gives any maximum of the density on a bond between two like atoms of a non-metal or metalloid to those atoms.", "Electrons between the atoms, as in an electride, count as an atom's unless the density has a maximum there.", "The remaining notes are on the crystal's structure and ground state.", "r²SCAN puts the magnetic metals Cr, Fe and Co too low in energy beside many of their compounds, so one that has been made can seem unstable, most of all where that element is among its competing phases.", "r²SCAN can give a metal moments that are too large, or that the real one lacks, and can choose the wrong order."], "values": {"mean_charges_e": {"Mo": -0.07, "Cr": 0.28}, "mean_basin_volumes_Å3": {"Mo": 15.8, "Cr": 12.0}}, "structure": {"cell": {"a": 6.946, "c": 3.112}, "sites": [["Mo", "8h", 0.2009, 0.3984, 0], ["Cr", "2a", 0, 0, 0]], "relaxed_in": "r²SCAN", "starting_structure": "a calculated one from the Alexandria database"}, "ground_state": {"method": "r²SCAN", "program": "our DFT code", "energy_above_hull_meV_per_atom": 97, "magnetic_order": "antiferromagnetic"}, "run_times": {"this_property": ["Our DFT code, r²SCAN single point with Bader charges (10 atoms, 550 k-points, spin-polarised): 27 s on 16 vCPUs (AMD EPYC)."]}}